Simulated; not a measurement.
{"material": "amorphous Ta₉₀Ti₁₀ oxide", "family": "optical oxide films and glasses", "design": {"base": "Ta", "second": "Ti", "second_percent": 10, "third": null, "third_percent": 0, "fourth": null, "fourth_percent": 0}, "nominal_atomic_percent": {"O": 71.01, "Ta": 26.09, "Ti": 2.9}, "method": "One cell of this glass, which learned potentials quenched from the melt and DFT then relaxed. One cell's values scatter about the glass's. Springs kept the hot anions from pairing. So fast a quench leaves more disorder than a real glass has, and the composition may really crystallise or unmix. VASP then calculated the cells in r²SCAN+rVV10 at one k-point, without spin. A cell counts as relaxed if no force is over 0.15 eV/Å. A learned potential proposes how the ions follow a strain or a field, and directions in which it slides are pinned. That can leave one cell's modulus a fifth too high. The moduli are Voigt's averages, an upper bound. Neighbours are counted within 1.32 times the cation's usual distance to its three nearest anions, and their means are over the cations. The mean bond length averages each kind of bond's median. The formation energy is from the elements' crystals and molecules, whose runs had their own cutoff and k-meshes, with no correction. The electrons' responses are plain r²SCAN's. The spectrum is of independent electrons on a finer mesh, with the empty bands raised by HSE06's shift. Tauc's line is fitted where α is 30,000 to 200,000 per cm, and no gap is given where it ends well below the cells' lowest transitions. The index is at 633 nm, from ε∞ in a finite field, with that spectrum's dispersion.", "check_against_measurements": {"summary": "Against measurements on dense films and bulk glasses of oxides and oxynitrides, this method's mean error, and its root-mean-square error in a change, were: density 1% low and 5% (45 cases); Young's modulus 18% low and 21% (29 cases); index 1% high and 3% (34 cases); dielectric constant κ 3% low and 37% (76 cases); Tauc gap 13% low and 23% (31 cases, and 1 with no value). Over amorphous materials of all sorts, they were 1% high and 2% for 50 bond lengths, and 1% high and 13% for 53 coordination numbers. No formation energy or thermal conductivity was compared.", "properties": {"density": {"bar": "met", "least_change_taken_as_resolved": "12%"}, "Young's modulus": {"bar": "missed, with an error in a change of 21% (23% among films), against a bar of 11% and 64% for predicting no change", "least_change_taken_as_resolved": "26%"}, "refractive index": {"bar": "missed, with an error in a change of 4.1% among films, against a bar of 3.5% and 19% for predicting no change", "least_change_taken_as_resolved": "7%"}, "dielectric constant κ": {"bar": "missed, with an error in a change of 37% (45% among films), against a bar of 15% and 90% for predicting no change", "least_change_taken_as_resolved": "57%"}, "Tauc gap": {"bar": "missed, with an error in a change of 23%, against a bar of 9% and 39% for predicting no change", "least_change_taken_as_resolved": "26%"}, "mean bond length": {"bar": "missed, with an error in a change of 2.7% among films, against a bar of 2% and 22% for predicting no change", "least_change_taken_as_resolved": "4%"}, "mean coordination number": {"bar": "missed, with an error in a change of 13% (15% among films), against a bar of 10% and 69% for predicting no change", "least_change_taken_as_resolved": "17%"}}}, "atoms_in_the_cell": {"O": 71, "Ta": 26, "Ti": 3}, "density_g_per_cm3": 7.187, "youngs_modulus_gpa": 99.437, "mean_coordination": 5.483, "mean_bond_length_angstrom": 1.947, "formation_energy_ev_per_atom": -3.05, "static_dielectric_constant": 20.041, "refractive_index": 2.121, "tauc_gap_ev": 4.726, "bulk_modulus_gpa": 73.718, "shear_modulus_gpa": 38.989, "electronic_dielectric_constant": 4.311, "hse06_gap_between_levels_at_gamma_ev": 4.781, "failures": [], "structure_from_the_learned_potential": {"cubic_cell_side_angstrom": 11.208, "positions_angstrom": {"O": [[11.17, 1.515, 2.607], [10.763, 7.175, 3.61], [9.232, 6.581, 8.88], [10.982, 8.006, 1.288], [9.004, 9.104, 4.505], [9.519, 4.092, 10.197], [6.689, 10.423, 5.19], [2.126, 6.495, 2.295], [7.758, 2.796, 1.548], [5.563, 2.441, 11.198], [5.124, 7.597, 1.557], [4.972, 0.528, 9.408], [11.065, 9.847, 8.915], [0.067, 8.295, 6.532], [8.368, 8.981, 7.146], [7.111, 9.932, 9.796], [9.1, 0.783, 10.692], [3.899, 4.445, 1.127], [11.154, 10.191, 3.463], [7.427, 5.564, 3.825], [1.84, 1.366, 4.299], [4.444, 1.705, 2.046], [5.21, 9.757, 7.183], [0.624, 7.338, 9.763], [4.059, 9.409, 4.197], [2.255, 8.703, 7.967], [4.296, 4.796, 6.306], [6.818, 3.121, 5.466], [2.026, 2.615, 1.807], [11.166, 2.505, 5.186], [0.242, 2.072, 10.111], [3.634, 6.466, 8.527], [6.683, 11.121, 1.005], [1.983, 6.836, 5.126], [9.583, 5.486, 1.594], [5.579, 4.356, 8.725], [0.368, 4.549, 2.974], [2.458, 1.099, 11.161], [0.365, 5.026, 5.865], [3.137, 6.618, 11.079], [7.006, 5.708, 6.598], [6.521, 7.938, 4.369], [0.509, 5.368, 0.135], [6.416, 7.325, 8.269], [4.444, 0.746, 5.158], [4.606, 7.246, 6.063], [9.029, 10.302, 1.825], [9.252, 4.015, 6.757], [4.639, 6.048, 3.45], [10.574, 10.885, 6.192], [7.501, 2.328, 9.226], [2.467, 10.853, 2.456], [3.491, 2.815, 9.747], [9.047, 0.6, 4.383], [1.96, 10.348, 5.697], [1.557, 2.765, 7.648], [2.68, 4.115, 4.228], [1.887, 0.175, 8.32], [10.131, 2.082, 7.93], [1.977, 9.197, 10.79], [6.53, 1.368, 3.634], [9.307, 6.495, 5.955], [9.321, 8.986, 10.739], [8.144, 7.884, 2.214], [0.186, 4.774, 8.431], [5.442, 1.914, 7.305], [6.781, 5.455, 1.514], [9.039, 3.783, 3.919], [7.775, 0.721, 6.733], [0.165, 10.729, 0.487], [4.33, 8.83, 9.875]], "Ta": [[1.853, 1.774, 9.225], [8.621, 10.416, 5.883], [3.483, 5.709, 4.876], [6.527, 7.009, 2.661], [5.334, 8.908, 5.405], [11.13, 3.456, 6.843], [2.687, 7.78, 9.688], [0.074, 9.027, 10.634], [9.448, 2.35, 9.608], [8.189, 7.108, 7.479], [5.638, 2.476, 9.098], [3.682, 2.706, 0.583], [8.292, 10.45, 0.056], [9.758, 8.869, 2.796], [8.063, 4.493, 5.423], [5.429, 10.008, 9.019], [0.969, 9.858, 7.347], [1.282, 0.637, 1.444], [10.852, 0.643, 4.375], [6.333, 1.541, 1.811], [0.296, 6.089, 1.811], [5.153, 5.902, 7.66], [8.24, 4.487, 2.304], [6.269, 1.275, 5.647], [0.029, 6.824, 5.409], [2.998, 11.102, 4.365]], "Ti": [[3.756, 6.281, 1.52], [10.674, 5.579, 9.738], [1.33, 3.14, 3.488]]}}, "structure_relaxed_by_dft": {"cubic_cell_side_angstrom": 11.14, "positions_angstrom": {"O": [[10.881, 1.619, 2.522], [10.704, 7.161, 3.575], [9.161, 6.528, 8.861], [10.966, 8.006, 1.284], [9.022, 9.085, 4.486], [9.446, 4.06, 10.164], [6.656, 10.372, 5.104], [2.143, 6.51, 2.339], [7.743, 2.735, 1.509], [5.514, 2.413, 0.022], [5.138, 7.58, 1.537], [4.855, 0.521, 9.37], [10.947, 9.836, 8.845], [0.022, 8.245, 6.5], [8.286, 8.906, 7.09], [7.048, 9.868, 9.729], [9.028, 0.751, 10.608], [3.888, 4.462, 1.172], [0.004, 10.238, 3.355], [7.398, 5.472, 3.789], [1.76, 1.199, 3.803], [4.377, 1.71, 2.09], [5.192, 9.719, 7.118], [0.576, 7.319, 9.705], [4.065, 9.261, 4.135], [2.22, 8.639, 7.848], [4.283, 4.727, 6.262], [6.818, 3.08, 5.477], [1.931, 2.669, 1.77], [0.168, 2.461, 5.16], [0.229, 2.072, 10.069], [3.533, 6.356, 8.452], [6.574, 11.004, 1.03], [1.97, 6.81, 5.101], [9.559, 5.481, 1.573], [5.53, 4.328, 8.734], [0.381, 4.602, 3.006], [2.426, 1.084, 0.041], [0.388, 4.978, 5.834], [3.081, 6.591, 11.008], [6.964, 5.62, 6.601], [6.567, 7.839, 4.385], [0.554, 5.333, 0.141], [6.343, 7.279, 8.231], [4.363, 0.73, 5.056], [4.587, 7.181, 6.021], [8.945, 10.32, 1.858], [9.253, 3.936, 6.727], [4.664, 6.026, 3.43], [10.505, 10.843, 6.132], [7.433, 2.299, 9.163], [2.595, 10.581, 2.309], [3.459, 2.822, 9.744], [8.897, 0.662, 4.415], [1.937, 10.334, 5.622], [1.608, 2.734, 7.673], [2.7, 4.086, 4.214], [1.877, 0.151, 8.268], [10.1, 2.013, 7.868], [1.976, 9.175, 10.662], [6.465, 1.397, 3.626], [9.23, 6.406, 5.904], [9.255, 8.92, 10.726], [8.127, 7.863, 2.188], [0.217, 4.766, 8.395], [5.339, 1.905, 7.26], [6.782, 5.401, 1.486], [9.055, 3.733, 3.897], [7.657, 0.672, 6.772], [0.204, 10.716, 0.545], [4.28, 8.711, 9.764]], "Ta": [[1.86, 1.709, 9.264], [8.592, 10.375, 5.884], [3.505, 5.718, 4.859], [6.526, 6.945, 2.639], [5.364, 8.851, 5.365], [0.003, 3.43, 6.874], [2.596, 7.699, 9.566], [0.078, 9.081, 10.583], [9.383, 2.317, 9.539], [8.122, 7.043, 7.451], [5.563, 2.443, 9.074], [3.614, 2.717, 0.635], [8.198, 10.372, 0.079], [9.719, 8.865, 2.76], [8.066, 4.459, 5.403], [5.36, 9.936, 8.966], [0.937, 9.842, 7.268], [1.309, 0.638, 1.633], [10.7, 0.761, 4.233], [6.269, 1.524, 1.795], [0.324, 6.112, 1.802], [5.105, 5.834, 7.634], [8.247, 4.417, 2.27], [6.197, 1.263, 5.626], [0.027, 6.78, 5.374], [3.002, 10.921, 4.225]], "Ti": [[3.742, 6.297, 1.495], [10.602, 5.544, 9.719], [1.312, 3.195, 3.52]]}}, "run_times": ["melt and quench on the learned potential PET-MAD-S 1.6 (with VASP's single points, to correct its pressure), 6 runs (100 atoms): 4,305 to 9,550 s each on 4 vCPUs (AMD EPYC, Intel Xeon).", "r²SCAN+rVV10 relaxation in VASP, 6 runs (100 atoms): 669 to 3,731 s each on 16 vCPUs (AMD EPYC, Intel Xeon).", "r²SCAN response to a field in VASP, 4 runs (100 atoms): 1,489 to 3,689 s each on 16 vCPUs (AMD EPYC, Intel Xeon).", "r²SCAN+rVV10 force constants in VASP, 4 runs (100 atoms): 542 to 1,099 s each on 16 vCPUs (AMD EPYC, Intel Xeon).", "r²SCAN+rVV10 elastic constants in VASP, 6 runs (100 atoms): 961 to 2,087 s each on 16 vCPUs (AMD EPYC, Intel Xeon).", "HSE06 levels in VASP, 4 runs (100 atoms): 225 to 354 s each on 16 vCPUs (AMD EPYC, Intel Xeon).", "r²SCAN optical spectrum in VASP, 4 runs (100 atoms): 628 to 964 s each on 16 vCPUs (AMD EPYC, Intel Xeon)."]}